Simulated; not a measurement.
{"film": "amorphous In–Ga–Zn oxide (In:Ga:Zn = 2:2:1)", "defect": "none", "method": "Plane-wave PAW DFT in VASP 6.6.1, with the potentials In_d, Ga_d_GW, Zn, O and H, at 450 eV, in a periodic amorphous cell of about 72 metal atoms, made self-consistent at the one k-point (¼, ¼, ¼). Each run begins with a rough one in PBEsol, which in a charged cell gives a BRMIX warning, as it starts from neutral atoms. Every run is a single point at a structure that r²SCAN relaxed in our DFT code, in a cell that a learned potential had quenched. r²SCAN and LAK are meta-GGAs, and HSE06 is a screened hybrid. A quadrupole coupling, as NMR sees it, is C_Q = eQV_zz/h, where V_zz is the largest principal value in size of the electric field gradient at the nucleus, with the atoms at rest and no spin. η is that tensor's asymmetry, from 0 to 1, and near 1 the sign of C_Q means little. Q is 2.85783 for ²H, −25.58 for ¹⁷O, 772 for ¹¹⁵In, 107 for ⁷¹Ga and 122 for ⁶⁷Zn, in mb (Pyykkö, Mol. Phys. 116, 1328, 2018), the last good to 8%. The cores are frozen, so their polarisation is left out. Semicore r²SCAN frees the s and p shells under the metals' d shells, with their _sv_GW potentials at 520 eV. In, Ga and Zn count as bonded to O within 2.65, 2.35 and 2.5 Å, and to H within 2.45, 2.2 and 2.25, and H to O within 1.3.", "film's_making": "The film is modelled by 8 cubic, periodic and stoichiometric cells of 168 atoms, with no surface and no hydrogen of their own. A learned potential cooled each from a melt, at 10 K/ps from 1,900 to 700 K, at no pressure. r²SCAN relaxed the cells to zero pressure, though a cube keeps a shear stress of about 1 GPa, and aged them: it put a vacancy (neutral, and +2) or a proton at each O, or a hydride beside each metal atom, relaxed, undid that and relaxed again, and kept any form that was over 0.04 eV lower with no O–O or metal–metal bond. A wider search can still find lower ones. A sputtered or ALD film isn't made so, and its structure may differ.", "known_errors": "Against PySCF's r²SCAN with all electrons in 11 small molecules, the gradients at In, Ga and Zn were on average 10 to 12% too small with the usual potentials, and 2 to 4% with semicore ones, which free the next s and p shells. With either they were about 4% too small at O, and 3% too large at H. In four cells of amorphous InGaZnO₄, semicore potentials raised In's by 10%, Ga's by 9% and Zn's by 4%. No value here is corrected for that. In five defects' cells with the usual potentials, a cutoff of 600 eV or four k-points moved an element's in r²SCAN by under 1% on average. No larger cell was tried, and no second code has repeated a film.", "lab_check": "Against seven measured couplings of Zn, Ga and O in crystalline oxides and hydroxides, r²SCAN's median miss was 20%, which misses our bar of 15%, LAK's 20% and HSE06's 18%. r²SCAN's were 20 to 26% too small at three Ga, 43% at the one Zn, and up to 17% too large at three O. With semicore potentials, which we tried afterwards, its median miss was 18%. We found none at In or H, or in a film.", "series": "Quadrupole couplings: perfect cells of amorphous In–Ga–Zn oxide (In:Ga:Zn = 2:2:1)", "cell": {"name": "cell 2", "atoms": "In28 Ga28 Zn14 O98", "side_Å": 12.9, "film's_density_g/cm³": 5.88}, "¹¹⁵In": {"columns": "the atom (and its neighbours), its shortest and longest bonds in Å, C_Q in MHz in r²SCAN, LAK, HSE06 and semicore r²SCAN, and η in r²SCAN", "rows": ["0 (5 O) 2.12 2.26 231 229 243 277 0.07", "1 (5 O) 2.05 2.57 256 253 270 265 0.52", "2 (5 O) 2.05 2.24 -154 -151 -163 174 0.93", "3 (5 O) 2.06 2.18 188 186 198 216 0.90", "4 (6 O) 2.07 2.44 227 226 237 236 0.61", "5 (6 O) 2.11 2.24 135 134 143 154 0.45", "6 (7 O) 2.11 2.47 209 209 217 228 0.82", "7 (6 O) 2.08 2.26 -243 -242 -255 -261 0.84", "8 (6 O) 2.11 2.49 -106 -106 -111 -106 0.39", "9 (5 O) 2.04 2.28 -162 -162 -169 -169 0.73", "10 (5 O) 2.08 2.28 -188 -187 -197 -213 0.78", "11 (5 O) 2.07 2.36 327 325 344 356 0.38", "12 (6 O) 2.08 2.35 -187 -185 -196 -202 0.90", "13 (4 O) 2.01 2.10 241 239 253 262 0.67", "14 (6 O) 2.09 2.43 171 169 181 177 0.93", "15 (4 O) 2.06 2.16 -294 -291 -311 -328 0.63", "16 (5 O) 2.09 2.21 -161 -158 -169 -181 0.37", "17 (5 O) 2.07 2.28 -239 -236 -253 264 0.99", "18 (5 O) 2.03 2.34 -192 -191 -204 -200 0.76", "19 (5 O) 2.06 2.24 241 239 253 267 0.65", "20 (5 O) 2.07 2.29 -218 -216 -229 -229 0.30", "21 (6 O) 2.07 2.31 151 152 160 168 0.88", "22 (6 O) 2.05 2.31 184 182 192 204 0.78", "23 (6 O) 2.05 2.46 302 299 315 327 0.11", "24 (5 O) 2.05 2.37 281 276 298 310 0.82", "25 (5 O) 2.11 2.18 132 130 137 147 0.79", "26 (6 O) 2.12 2.33 -134 -133 -140 152 0.99", "27 (6 O) 2.07 2.59 250 248 265 286 0.83"], "mean_size_of_C_Q_MHz": {"all": {"r²SCAN": 207, "LAK": 205, "HSE06": 218, "semicore r²SCAN": 227}, "the 14 with 5 O": {"r²SCAN": 212, "LAK": 210, "HSE06": 223, "semicore r²SCAN": 233}, "the 11 with 6 O": {"r²SCAN": 190, "LAK": 189, "HSE06": 199, "semicore r²SCAN": 207}}}, "⁷¹Ga": {"columns": "the atom (and its neighbours), its shortest and longest bonds in Å, C_Q in MHz in r²SCAN, LAK, HSE06 and semicore r²SCAN, and η in r²SCAN", "rows": ["28 (4 O) 1.83 1.86 13.9 13.8 14.2 15.5 0.91", "29 (4 O) 1.82 1.93 -17.3 -17.3 -17.9 -19.1 0.45", "30 (4 O) 1.80 1.89 -24.6 -24.7 -25.6 -26.4 0.17", "31 (5 O) 1.87 1.98 -5.5 -5.7 -5.7 -6.0 0.75", "32 (4 O) 1.81 1.90 21.0 21.1 21.9 23.0 0.79", "33 (4 O) 1.87 1.90 -16.5 -16.7 -17.2 -18.6 0.33", "34 (4 O) 1.83 1.93 16.9 17.0 17.8 19.1 0.49", "35 (4 O) 1.85 1.88 15.4 15.4 15.9 17.0 0.51", "36 (4 O) 1.84 1.88 8.9 9.0 9.4 9.9 0.46", "37 (5 O) 1.88 2.09 -11.6 -11.7 -12.0 -13.1 0.24", "38 (4 O) 1.85 1.89 -16.1 -16.0 -16.6 -17.3 0.47", "39 (5 O) 1.87 2.24 -22.8 -23.0 -23.8 -24.9 0.68", "40 (4 O) 1.82 1.88 -13.8 -13.7 -14.3 -15.0 0.51", "41 (5 O) 1.88 2.10 13.5 13.9 14.1 14.3 0.82", "42 (4 O) 1.80 1.89 -19.5 -19.5 -20.2 -20.7 0.70", "43 (4 O) 1.82 1.87 -15.0 -15.0 -15.5 -16.4 0.76", "44 (5 O) 1.89 1.97 -14.7 -14.7 -15.2 -16.1 0.67", "45 (4 O) 1.80 1.86 -13.9 -13.9 -14.5 -15.6 0.98", "46 (4 O) 1.80 1.87 14.6 14.6 15.2 16.5 0.92", "47 (4 O) 1.84 1.91 15.8 15.8 16.4 16.8 0.67", "48 (4 O) 1.80 1.86 19.9 19.9 20.8 21.3 0.39", "49 (4 O) 1.81 1.92 15.4 15.5 16.2 16.6 0.69", "50 (4 O) 1.81 1.88 11.0 11.0 11.5 11.9 0.63", "51 (4 O) 1.81 1.96 22.6 23.0 23.4 24.2 0.84", "52 (5 O) 1.86 2.19 15.7 15.9 16.1 16.6 0.95", "53 (5 O) 1.89 2.00 8.4 8.3 8.4 9.0 0.07", "54 (4 O) 1.80 1.85 -15.1 -15.1 -15.9 -16.7 0.89", "55 (4 O) 1.79 1.92 -22.3 -22.3 -23.2 -24.4 0.67"], "mean_size_of_C_Q_MHz": {"all": {"r²SCAN": 15.8, "LAK": 15.8, "HSE06": 16.4, "semicore r²SCAN": 17.2}, "the 21 with 4 O": {"r²SCAN": 16.6, "LAK": 16.7, "HSE06": 17.3, "semicore r²SCAN": 18.2}, "the 7 with 5 O": {"r²SCAN": 13.2, "LAK": 13.3, "HSE06": 13.6, "semicore r²SCAN": 14.3}}}, "⁶⁷Zn": {"columns": "the atom (and its neighbours), its shortest and longest bonds in Å, C_Q in MHz in r²SCAN, LAK, HSE06 and semicore r²SCAN, and η in r²SCAN", "rows": ["56 (4 O) 1.92 2.06 26.3 26.6 -27.0 27.1 0.96", "57 (4 O) 1.89 2.05 -17.4 -17.6 -18.2 -18.2 0.81", "58 (4 O) 1.94 2.12 -17.6 -17.9 -18.3 -18.5 0.55", "59 (4 O) 1.87 2.35 33.3 34.1 34.3 34.2 0.94", "60 (4 O) 1.88 2.12 22.6 23.0 -23.7 -23.9 0.99", "61 (5 O) 1.96 2.23 10.8 11.1 10.8 12.1 0.36", "62 (5 O) 1.94 2.18 13.0 13.4 13.1 13.2 0.74", "63 (5 O) 2.01 2.28 -14.3 -14.7 -14.9 -15.7 0.65", "64 (4 O) 1.89 2.22 23.4 23.8 23.9 24.8 0.71", "65 (4 O) 1.90 2.01 25.5 26.1 25.9 26.1 0.10", "66 (4 O) 1.96 2.06 13.0 13.4 13.5 12.9 0.61", "67 (4 O) 1.89 2.08 23.0 23.4 23.6 23.3 0.42", "68 (4 O) 1.89 2.12 -19.5 -19.8 -20.5 -20.8 0.94", "69 (4 O) 1.93 2.06 -12.2 -12.3 -12.7 -12.8 0.31"], "mean_size_of_C_Q_MHz": {"all": {"r²SCAN": 19.4, "LAK": 19.8, "HSE06": 20.0, "semicore r²SCAN": 20.3}, "the 11 with 4 O": {"r²SCAN": 21.3, "LAK": 21.6, "HSE06": 22.0, "semicore r²SCAN": 22.1}, "the 3 with 5 O": {"r²SCAN": 12.7, "LAK": 13.0, "HSE06": 12.9, "semicore r²SCAN": 13.7}}}, "¹⁷O": {"columns": "the atom (and its neighbours), its shortest and longest bonds in Å, C_Q in MHz in r²SCAN, LAK, HSE06 and semicore r²SCAN, and η in r²SCAN", "rows": ["70 (In4Ga) 1.93 2.49 1.68 1.62 1.78 1.68 0.65", "71 (In2GaZn) 1.88 2.25 1.61 1.61 1.59 1.59 0.18", "72 (Zn3) 1.87 1.93 4.75 4.36 4.92 4.76 0.40", "73 (In3Zn) 2.12 2.34 -2.63 -2.45 -2.86 -2.62 0.21", "74 (InGa2) 1.83 2.26 5.87 5.49 6.09 5.89 0.61", "75 (InGaZn) 1.86 2.11 4.80 4.56 4.95 4.81 0.32", "76 (In2Zn) 1.98 2.06 5.26 4.89 5.48 5.25 0.17", "77 (In5) 2.18 2.44 2.24 2.12 2.38 2.25 0.47", "78 (In2GaZn) 1.91 2.30 -4.36 -4.26 -4.42 -4.36 0.51", "79 (In2GaZn) 1.82 2.37 2.72 2.59 2.81 2.71 0.33", "80 (In2Zn) 1.89 2.05 4.83 4.43 5.07 4.83 0.30", "81 (In2Ga) 1.90 2.15 4.70 4.37 4.93 4.70 0.26", "82 (In3) 2.06 2.10 5.35 4.92 5.64 5.34 0.22", "83 (InZn2) 1.89 2.12 4.65 4.35 4.86 4.64 0.53", "84 (InGaZn) 1.79 2.05 5.47 5.14 5.63 5.47 0.18", "85 (In2Ga) 1.80 2.12 -3.72 -3.57 -3.80 -3.73 0.72", "86 (Ga3) 1.83 1.89 5.19 4.86 5.37 5.21 0.07", "87 (In2Ga) 1.87 2.15 6.15 5.73 6.42 6.17 0.78", "88 (Ga3) 1.81 1.90 5.85 5.52 6.05 5.88 0.30", "89 (In2Ga) 1.80 2.12 4.32 4.00 4.53 4.33 0.70", "90 (Ga2Zn) 1.82 1.99 5.22 4.87 5.40 5.23 0.47", "91 (In3) 2.05 2.14 3.32 3.06 3.46 3.32 0.75", "92 (InGaZn) 1.81 2.10 -5.14 -4.90 -5.35 -5.15 0.96", "93 (InGa2) 1.82 2.24 4.52 4.20 4.69 4.52 0.56", "94 (InGa2) 1.82 2.31 3.66 -3.43 3.86 3.68 0.97", "95 (InGaZn) 1.84 2.14 4.66 4.34 4.90 4.65 0.57", "96 (In2GaZn) 1.97 2.21 1.82 1.72 1.95 1.82 0.08", "97 (InGa2) 1.88 2.18 -4.33 -4.15 -4.45 -4.34 0.80", "98 (In3Zn) 2.02 2.35 -2.36 -2.18 -2.54 -2.36 0.85", "99 (In2Zn) 1.89 2.07 5.91 5.49 6.17 5.92 0.41", "100 (InGaZn2) 1.88 2.16 2.10 2.05 2.14 2.10 0.56", "101 (InGaZn2) 1.89 2.33 1.83 1.78 1.83 1.82 0.17", "102 (InGa2) 1.83 2.33 -4.73 -4.41 -4.90 -4.75 0.49", "103 (InGaZn) 1.86 2.14 4.63 4.30 4.82 4.63 0.89", "104 (In4) 2.11 2.28 1.84 1.75 1.91 1.83 0.71", "105 (InGa2Zn) 1.90 2.19 -3.59 -3.39 -3.82 -3.59 0.50", "106 (InGaZn2) 1.91 2.08 -1.87 -1.89 -1.91 -1.88 0.54", "107 (Ga3) 1.87 1.98 6.19 5.87 6.33 6.21 0.26", "108 (In3) 2.04 2.07 3.97 3.70 4.19 3.95 0.53", "109 (InGaZn2) 1.88 2.18 2.37 2.27 2.54 2.37 0.50", "110 (Ga2Zn) 1.83 1.94 5.06 4.76 5.23 5.07 0.63", "111 (In2Ga2) 1.89 2.39 2.81 2.67 2.90 2.80 0.78", "112 (In2Ga) 1.83 2.24 3.70 3.49 3.87 3.71 0.91", "113 (In3Ga) 2.00 2.46 3.02 2.82 3.22 3.00 0.37", "114 (InGa2) 1.83 2.06 4.89 4.55 5.11 4.89 0.26", "115 (InGa2) 1.86 2.20 -2.38 -2.30 2.44 -2.39 0.97", "116 (In3Ga) 2.09 2.18 1.59 1.50 1.61 1.59 0.46", "117 (InGa2) 1.85 2.16 5.43 5.08 5.65 5.44 0.16", "118 (In2Ga) 1.85 2.19 3.14 2.90 3.36 3.15 0.63", "119 (In2GaZn) 1.93 2.31 -1.74 -1.67 -1.81 -1.74 0.86", "120 (In2Ga) 1.81 2.09 5.24 4.83 5.50 5.23 0.51", "121 (InGaZn) 1.80 2.08 5.03 4.65 5.24 5.03 0.22", "122 (InGaZn) 1.83 2.10 3.67 3.48 3.79 3.67 0.54", "123 (In2Ga) 1.89 2.09 6.02 5.63 6.26 6.02 0.32", "124 (In2GaZn) 1.91 2.37 2.71 2.61 2.72 2.69 0.66", "125 (GaZn2) 1.85 2.01 -4.53 -4.31 -4.65 -4.53 0.91", "126 (InGa2) 1.81 2.09 5.12 4.73 5.34 5.13 0.75", "127 (Ga2Zn) 1.87 2.10 5.01 4.67 5.20 5.02 0.23", "128 (In2Ga) 1.83 2.21 5.38 5.13 5.55 5.38 0.52", "129 (In2Ga2) 1.89 2.36 2.96 2.84 3.03 2.96 0.91", "130 (Ga3) 1.87 1.90 5.78 5.40 6.02 5.80 0.35", "131 (In3) 2.08 2.09 5.61 5.24 5.87 5.61 0.06", "132 (InGaZn) 1.89 2.20 3.80 3.50 3.99 3.81 0.50", "133 (InGa2) 1.86 2.24 -3.21 -3.08 -3.31 -3.22 0.71", "134 (In4) 2.12 2.26 -3.02 -2.83 -3.16 -2.99 0.57", "135 (InGa2) 1.84 2.09 6.11 5.67 6.35 6.12 0.41", "136 (Ga2Zn) 1.80 1.96 5.63 5.35 5.77 5.64 0.22", "137 (In3) 2.07 2.12 2.71 2.42 2.86 2.72 0.28", "138 (InGaZn) 1.86 2.09 -3.49 -3.32 -3.67 -3.48 0.94", "139 (In2Ga) 1.86 2.16 4.43 4.21 4.56 4.44 0.67", "140 (InGa2) 1.81 2.12 -4.22 -3.98 -4.39 -4.23 0.85", "141 (Ga2Zn) 1.84 1.97 5.50 5.23 5.64 5.50 0.51", "142 (In2Ga) 1.85 2.16 4.46 4.07 4.78 4.48 0.41", "143 (In2Zn) 1.93 2.08 6.17 5.77 6.40 6.16 0.27", "144 (In2Ga2) 1.89 2.57 -3.01 -2.86 -3.09 -3.02 0.83", "145 (In2GaZn) 1.86 2.33 -2.71 -2.64 -2.77 -2.72 0.87", "146 (Ga2Zn) 1.86 2.13 4.67 4.40 4.84 4.68 0.57", "147 (In2GaZn) 1.87 2.59 -3.21 -3.08 -3.35 -3.23 0.83", "148 (Ga2Zn) 1.82 1.97 5.22 4.84 5.42 5.23 0.86", "149 (InGa2) 1.85 2.21 5.15 4.80 5.37 5.16 0.22", "150 (In2GaZn) 1.88 2.36 -2.53 -2.36 -2.65 -2.53 0.87", "151 (In2GaZn) 1.88 2.26 -2.21 -2.18 -2.29 -2.23 0.35", "152 (InGaZn) 1.80 2.11 5.94 5.57 6.15 5.94 0.25", "153 (In2GaZn) 1.88 2.35 2.81 2.64 3.00 2.82 0.53", "154 (Ga3) 1.88 1.98 4.69 4.44 4.86 4.71 0.40", "155 (InGa2Zn) 1.92 2.26 -2.53 -2.43 -2.56 -2.53 0.50", "156 (Ga2Zn) 1.83 1.93 5.25 4.86 5.43 5.26 0.31", "157 (In2Ga) 1.98 2.10 5.71 5.32 5.95 5.70 0.62", "158 (InGa2) 1.82 2.11 4.74 4.40 4.92 4.74 0.69", "159 (InGaZn2) 1.88 2.25 -1.93 -1.87 -2.01 -1.93 0.62", "160 (In2GaZn) 2.05 2.24 -3.22 -2.97 -3.44 -3.23 0.76", "161 (In3Zn) 2.09 2.15 -1.90 -1.75 -2.06 -1.89 0.35", "162 (In2GaZn) 1.94 2.23 -1.78 -1.66 -1.92 -1.78 0.87", "163 (In2Ga) 1.80 2.10 5.21 4.87 5.43 5.21 0.29", "164 (InGaZn) 1.82 2.13 5.33 5.01 5.47 5.33 0.09", "165 (In2Ga) 1.82 2.23 4.87 4.53 5.11 4.87 0.33", "166 (Ga3) 1.82 1.91 5.90 5.47 6.13 5.92 0.51", "167 (In3Zn) 1.98 2.26 2.87 2.73 3.04 2.85 0.88"], "mean_size_of_C_Q_MHz": {"all": {"r²SCAN": 4.05, "LAK": 3.81, "HSE06": 4.22, "semicore r²SCAN": 4.06}, "the 65 with 3 metals": {"r²SCAN": 4.86, "LAK": 4.54, "HSE06": 5.05, "semicore r²SCAN": 4.86}, "the 31 with 4 metals": {"r²SCAN": 2.5, "LAK": 2.39, "HSE06": 2.61, "semicore r²SCAN": 2.5}}}, "run_times": ["r²SCAN ground state, with core levels and field gradients, in VASP (168 atoms): 610 s on 16 vCPUs (Intel Xeon).", "LAK ground state, with core levels and field gradients, in VASP (168 atoms): 528 s on 16 vCPUs (Intel Xeon).", "HSE06 ground state, with core levels and field gradients, in VASP (168 atoms): 3,518 s on 16 vCPUs (Intel Xeon).", "semicore r²SCAN ground state, with core levels and field gradients, in VASP (168 atoms): 2,526 s on 16 vCPUs (Intel Xeon)."]}